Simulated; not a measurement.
{"formula": "Sb2Se3", "space_group": "Pnma", "property": "sound speeds, the Debye temperature, and rough estimates of the thermal conductivity", "method": {"name": "Christoffel's equation for sound, starting from the crystal as relaxed in rev-vdW-DF2", "program": "VASP 6.6.1", "run_in": "rev-vdW-DF2", "by_quantity": ["Debye temperature, longitudinal speed of sound, transverse speed of sound: rev-vdW-DF2, from the elastic constants"], "in_general": "The elastic constants, from strained cells in the ground state's own method, give the speeds and the Debye temperature. Cahill's model gives the conductivity of a glass, and Slack's formula a rough one for the crystal, with no scattering calculated and the anharmonicity guessed from Poisson's ratio. In our test on 51 measured crystals, with r²SCAN's elastic constants, Slack's was typically off by a factor of 2.6, either way. The ground state's own program gives the stresses. Our own scripts fit the elastic constants to them, and apply the published formulas."}, "notes": ["Its strongest bonds join up in one direction at most, so the forces between its chains, molecules, ions or lone atoms set most of its speeds. Vibrations, which are left out, would soften those forces."], "values": {"longitudinal_sound_speed_of_a_polycrystal_in_km/s": 2.8, "shear_sound_speed_of_a_polycrystal_in_km/s": 1.51, "Debye_mean_of_the_sound_speeds_in_km/s": 1.64, "highest_sound_speed_in_any_direction_in_km/s": 3.61, "lowest_sound_speed_in_any_direction_in_km/s": 0.89, "acoustic_impedance_of_a_polycrystal_in_MRayl": 16.2, "Debye_temperature_from_the_elastic_constants_in_K": 161, "least_lattice_thermal_conductivity_at_300_K_by_Cahill's_model_in_W/(m_K)": 0.35, "lattice_thermal_conductivity_at_300_K_by_Slack's_formula_in_W/(m_K)": 0.6}, "structure": {"cell": {"a": 11.932, "b": 4.026, "c": 11.491}, "sites": [["Sb", "4c", 0.0237, 0.25, 0.17], ["Sb", "4c", 0.352, 0.25, 0.9598], ["Se", "4c", 0.0547, 0.25, 0.6323], ["Se", "4c", 0.2137, 0.25, 0.3029], ["Se", "4c", 0.3712, 0.25, 0.5529]], "relaxed_in": "rev-vdW-DF2", "starting_structure": "a measured one from the Crystallography Open Database"}, "notes_on_the_results": {"notes": ["Sound, from the elastic constants by VASP's rev-vdW-DF2: in a polycrystal 2.80 km/s lengthwise and 1.51 in shear, from a bulk modulus of 27.9 GPa, a shear modulus of 13.2 GPa and a density of 5.78 g/cm³. Its acoustic impedance is 16.2 MRayl.", "The three waves' speeds in km/s are 2.30, 1.73 and 0.89 along a; 3.61, 1.98 and 0.89 along b; 2.97, 1.98 and 1.73 along c. Over all directions they range from 0.89 to 3.61.", "Debye temperature: 161 K, from a mean speed of 1.64 km/s, which is over the single crystal's directions and weights the slowest waves most.", "Cahill's model gives 0.35 W/(m K) at 300 K for the conductivity that its lattice would have as a glass, which is roughly the least that it could have.", "Slack's formula gives 0.56 W/(m K) at 300 K, for 20 atoms in the primitive cell and a Grüneisen parameter of 1.75, which is only guessed from Poisson's ratio, 0.30. No scattering of phonons was calculated."]}, "run_times": {"this_calculation": ["The learned potential PET-OMat, finite-difference Hessian to precondition DFT's relaxation, 7 runs (20 atoms): 10 to 13 s each on 4 vCPUs (AMD EPYC), summing to 82 s.", "VASP, rev-vdW-DF2 relaxation in a fixed cell for the elastic constants, 7 runs (20 atoms, 96 k-points): from 8.3 min to 19 min (both of those: 4 steps) on 32 vCPUs, summing to 86 min.", "VASP, rev-vdW-DF2 single point for the elastic constants (20 atoms, 96 k-points): 2.8 min on 32 vCPUs (AMD EPYC).", "Together these used 48 vCPU-hours."]}}